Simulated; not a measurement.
{"formula": "C15H16AgN3O3S", "space_group": "P-1", "property": "Bader charges", "method": {"name": "r²SCAN+rVV10, with Bader's analysis of the density", "program": "our DFT code", "known_error": "In our tests on over 100 crystals, our DFT code's and VASP's mean charges of an element differed by 0.01 e in the median, and by about 0.3 e at most, in perchlorates, where our DFT code's match a calculation with all the electrons."}, "notes": ["Sites are numbered by element in the order of the structure's list, and are given only where an element's atoms differ by 0.05 e or more.", "A Bader charge is not an oxidation state: in a salt it's usually smaller, and in an alloy it also counts how the atoms share the space.", "Our own script averages the atoms' charges, and gives any maximum of the density on a bond between two like atoms of a non-metal or metalloid to those atoms.", "The remaining notes are on the crystal's structure and ground state.", "r²SCAN+rVV10 puts Cu's and Ag's filled d levels too high, so such a compound's gap is typically 0.6 to 1.1 eV too narrow, and can close."], "values": {"mean_charges_e": {"Ag": 0.57, "C": 0.34, "O": -1.27, "N": -1.33, "H": 0.13, "S": 0.07}, "charges_of_unlike_sites_e": {"C1": 1.71, "C2": -0.05, "C3": -0.02, "C4": -0.02, "C5": 0.42, "C6": -0.01, "C7": 0.5, "C8": 1.99, "C9": 1.01, "C10": 0.01, "C11": -0.19, "C12": -0.04, "C13": 0.0, "C14": -0.04, "C15": -0.16, "O1": -1.24, "O2": -1.3, "O3": -1.25, "N1": -1.35, "N2": -1.3, "N3": -1.34, "H1": 0.04, "H2": 0.04, "H3": 0.05, "H4": 0.5, "H5": 0.07, "H6": 0.02, "H7": 0.49, "H8": 0.13, "H9": 0.05, "H10": 0.05, "H11": 0.11, "H12": 0.09, "H13": 0.11, "H14": 0.11, "H15": 0.09, "H16": 0.06}, "mean_basin_volumes_Å3": {"Ag": 20.7, "C": 9.6, "O": 16.7, "N": 13.0, "H": 6.0, "S": 21.2}}, "structure": {"cell": {"a": 7.528, "b": 9.807, "c": 11.405, "alpha": 73.64, "beta": 75.05, "gamma": 74.55}, "sites": [["Ag", "2i", 0.1255, 0.4897, 0.0824], ["C", "2i", 0.0266, 0.2486, 0.827], ["C", "2i", 0.1262, 0.0987, 0.8085], ["C", "2i", 0.1592, 0.7571, 0.5368], ["C", "2i", 0.1682, 0.8305, 0.6218], ["C", "2i", 0.223, 0.6061, 0.5572], ["C", "2i", 0.2393, 0.7559, 0.7284], ["C", "2i", 0.2434, 0.1555, 0.1568], ["C", "2i", 0.2682, 0.3987, 0.4601], ["C", "2i", 0.273, 0.2548, 0.3109], ["C", "2i", 0.2928, 0.5289, 0.6649], ["C", "2i", 0.2999, 0.6053, 0.749], ["C", "2i", 0.3236, 0.0171, 0.2148], ["C", "2i", 0.3562, 0.1179, 0.375], ["C", "2i", 0.3823, -0.001, 0.3255], ["C", "2i", 0.4837, 0.3352, 0.8732], ["O", "2i", 0.0564, 0.2894, 0.915], ["O", "2i", 0.0823, 0.6744, 0.2448], ["O", "2i", 0.3361, 0.3001, 0.5394], ["N", "2i", 0.2108, 0.542, 0.4661], ["N", "2i", 0.2203, 0.2726, 0.2023], ["N", "2i", 0.2381, 0.3809, 0.3509], ["H", "2i", 0.0218, 0.0347, 0.8195], ["H", "2i", 0.1042, 0.8154, 0.4532], ["H", "2i", 0.1199, 0.9475, 0.6045], ["H", "2i", 0.1519, 0.6115, 0.3941], ["H", "2i", 0.2069, 0.1086, 0.7132], ["H", "2i", 0.2192, 0.0433, 0.8743], ["H", "2i", 0.1755, 0.4727, 0.2943], ["H", "2i", 0.1933, 0.1766, 0.0709], ["H", "2i", 0.2474, 0.8129, 0.795], ["H", "2i", 0.3388, 0.9261, 0.1743], ["H", "2i", 0.3396, 0.4127, 0.68], ["H", "2i", 0.3726, 0.2828, 0.874], ["H", "2i", 0.3979, 0.1092, 0.4609], ["H", "2i", 0.4475, 0.8924, 0.3736], ["H", "2i", 0.4062, 0.6671, 0.21], ["H", "2i", 0.4534, 0.7178, 0.0449], ["S", "2i", 0.3872, 0.5197, 0.8872]], "relaxed_in": "r²SCAN+rVV10", "starting_structure": "a measured one from the Crystallography Open Database"}, "ground_state": {"method": "r²SCAN+rVV10", "program": "our DFT code", "energy_above_hull_meV_per_atom": 181, "magnetic_order": "none"}, "notes_on_the_results": {"notes": ["The basins leave out 3% of the cell, where the density is under 0.001 electrons per bohr³."]}, "run_times": {"this_property": ["Our DFT code, r²SCAN+rVV10 single point with Bader charges (78 atoms, 60 k-points): 65 s on 16 vCPUs (AMD EPYC)."]}}